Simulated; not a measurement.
{"formula": "NbV8Al2", "space_group": "C2/m", "property": "magnetic ground state among collinear orders", "method": {"name": "r²SCAN", "program": "dft", "known_error": "On metals of V to Ni other than oxides and halides in our tests, it told rightly whether a magnet has a net moment or is an antiferromagnet in 82 of 96, made strong magnets' net moments 14% too large on average, and gave moments to 13 of 22 that have no magnetic order. Its competing phases and elements may have used any of our builds. Put on one zero, their energies agreed within 0.13 meV per atom in nine of ten, but about one magnetic run in fifty ended in another state."}, "notes": ["The moments are spins alone, and a site's is that within a sphere whose radius is about 0.4 of its atom's shortest bond.", "A label such as V1 counts that element's sites, in the structure's order.", "Plain r²SCAN's moments in the antiferromagnetic metals that we tested were about right where the measured ones are large, but 1 to 2 μB too high where those are about 2 μB or less. Plain r²SCAN also gives moments, small or large, to many metals that have no magnetic order."], "caution": "Some of these results are doubtful; see the notes after them.", "values": {"magnetic_order": "antiferromagnetic", "kind_of_order_is_decided_in_this_method": true, "net_moment_μB_per_formula_unit": 0.0, "site_moments_μB": {"V1": [0.95, -0.95], "V2": [1.36, -1.36], "V3": [0.23, -0.23], "V4": [1.23, -1.23]}, "list_of_orders": [{"order": "the ground state's order (spins opposed in all of the V1–V4 pairs at 2.64 Å, none of the V4–V4 pairs at 2.67 Å, none of the V1–V2 pairs at 2.77 Å and all of the V2–V4 pairs at 3.07 Å)", "energy_meV_per_magnetic_atom": -51}, {"order": "spins opposed in none of the V1–V4 pairs at 2.64 Å, all of the V4–V4 pairs at 2.67 Å, all of the V1–V2 pairs at 2.77 Å and all of the V2–V4 pairs at 3.07 Å", "energy_meV_per_magnetic_atom": -25}, {"order": "spins opposed in all of the V1–V4 pairs at 2.64 Å, all of the V4–V4 pairs at 2.67 Å, none of the V1–V2 pairs at 2.77 Å and all of the V2–V4 pairs at 3.07 Å (0.4 to 0.9 μB on V)", "energy_meV_per_magnetic_atom": -6.7}, {"order": "spins opposed in none of the V4–V4 pairs at 2.67 Å and all of the V2–V4 pairs at 3.07 Å (0.3 to 0.6 μB on only 2/3 of the V)", "energy_meV_per_magnetic_atom": 0}]}, "structure": {"cell": {"a": 14.433, "b": 4.222, "c": 5.193, "beta": 89.63}, "sites": [["Nb", "2a", 0, 0, 0], ["V", "4i", 0.0922, 0, 0.4538], ["V", "4i", 0.1789, 0, 0.9275], ["V", "4i", 0.3591, 0, 0.8139], ["V", "4i", 0.4578, 0, 0.2722], ["Al", "4i", 0.2763, 0, 0.3545]], "relaxed_in": "r²SCAN", "starting_structure": "a calculated one from the Alexandria database"}, "ground_state": {"method": "r²SCAN", "program": "dft", "energy_above_hull_meV_per_atom": 125}, "notes_on_the_results": {"notes": ["By their coarse meshes of k-points, the list's energies can be several meV off.", "Spins are opposed in all of the V1–V4 pairs at 2.64 Å and in none of the V4–V4 pairs at 2.67 Å.", "This is the lowest state found from 71 collinear starts. The list's distances and energies, per magnetic atom, are from rougher runs with fewer k-points, on one structure close to the final one. With the two compared states relaxed and with the full k-points, this state lies 32 meV per magnetic atom below the state that parallel spins led to. Some spins of a parallel start turned over by themselves, so there is no relaxed parallel state to compare with. The list leaves out further states, from −6.7 up. The atoms that count as magnetic here are 3/4 of the V."]}}